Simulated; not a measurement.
{"formula": "Ca4Ti3O10", "space_group": "Pbca", "property": "pair of antisites", "of": {"defect": "Ca and Ti on each other's sites", "charge": 0}, "method": {"name": "r²SCAN supercell, relaxed in a fixed cell", "program": "dft", "known_error": "It wasn't checked against measurement; in our tests larger cells changed it by up to 0.52 eV, and may change it by more where the two atoms aren't neighbours or leave their sites."}, "notes": ["Two nearby atoms of unlike elements, from among Ca and Ti, were exchanged in a supercell of 272 atoms that repeats every 10.9 Å, and all atoms were relaxed in the fixed cell.", "Only the neutral defect was calculated, though in a crystal with a gap a charged one may cost less.", "An element's sites are numbered in the order in which the structure lists them.", "The remaining notes are on the crystal's structure and ground state.", "The gap in r²SCAN is typically 20 to 30% too narrow, by our tests."], "values": {"energy_to_exchange_two_nearby_atoms_eV": 2.29}, "structure": {"cell": {"a": 5.392, "b": 5.453, "c": 27.007}, "sites": [["Ca", "8c", 0.0056, 0.0391, 0.4304], ["Ca", "8c", 0.0073, 0.5408, 0.7949], ["Ti", "4a", 0, 0, 0], ["Ti", "8c", 0.0005, 0.0082, 0.8578], ["O", "8c", 0.0644, 0.5193, 0.2877], ["O", "8c", 0.0736, 0.5175, 0.5704], ["O", "8c", 0.2104, 0.7125, 0.1512], ["O", "8c", 0.2107, 0.7081, 0.8692], ["O", "8c", 0.2093, 0.7095, 0.9891]], "relaxed_in": "r²SCAN", "starting_structure": "a calculated one from the Materials Project"}, "ground_state": {"method": "r²SCAN", "program": "dft", "energy_above_hull_meV_per_atom": 7, "magnetic_order": "none"}, "notes_on_the_results": {"notes": ["The cheapest pair is Ca2–Ti2 (3.23 Å), whose exchange takes 2.29 eV.", "The mean distance to the atoms that were nearest to each site goes from 2.40 to 2.02 Å with Ti on Ca2's site (6 O, which end at 1.84 to 2.28 Å) and from 1.96 to 2.23 Å with Ca on Ti2's site (6 O). The distances that shorten by 0.4 Å or more, to under 3.6 Å, are 2 O–Ti from 2.31 to 1.88 Å, 1 O–Ti from 2.43 to 1.93 Å, 1 O–Ti from 2.55 to 2.12 Å, 1 Ca–O from 4.05 to 3.41 Å, 1 Ca–O from 4.05 to 3.56 Å, 3 O–O from 3.41 to 2.84 Å and 4 more, which may include new bonds. One O atom moves by 0.7 Å.", "The crystal's gap in r²SCAN is 2.87 eV, and the swap leaves 2.0 electrons in it, about 0.3 eV above the valence band. Further filled levels lie up to about 0.2 eV above the valence band.", "A learned potential (PET-OMat) gave DFT its first guesses, and found no other low minimum by pushing the atoms around this pair, leaving aside any in which it goes back. Also relaxed: Ca2–Ti2 (3.06 Å), 0.09 eV higher; Ca2–Ti2 (3.16 Å), 0.10 eV higher; Ca2–Ti2 (3.37 Å), 0.11 eV higher; Ca2–Ti1 (6.28 Å), 0.37 eV higher; Ca2–Ti1 (6.18 Å), 0.40 eV higher; Ca2–Ti1 (6.08 Å), 0.44 eV higher; Ca2–Ti1 (6.15 Å), 0.44 eV higher. Further pairs were relaxed only with that potential, which puts Ca1–Ti2 (3.57 Å), Ca1–Ti1 (3.32 Å), Ca1–Ti2 (3.37 Å) and 5 more higher, though it can misrank them."]}, "run_times": {"this_property": ["Choice of a supercell: 1 s on 16 vCPUs (AMD EPYC).", "The learned potential PET-OMat, relaxations of a supercell with an antisite pair (272 atoms, 16 defect positions): 4.5 min on 16 vCPUs (AMD EPYC).", "r²SCAN relaxation in a fixed cell, 9 runs (272 atoms, 3 k-points): from 3.3 min (7 steps) to 4.4 min (9 steps) on 16 vCPUs (AMD EPYC), summing to 35 min.", "r²SCAN single point, 20 runs (272 atoms): from 3.4 min to 9.6 min (both of those: 3 k-points, spin-polarised) on 16 vCPUs, summing to 93 min.", "r²SCAN single point (68 atoms, 36 k-points): 83 s on 16 vCPUs (Intel Xeon).", "r²SCAN single point (68 atoms, 12 k-points): 26 s on 4 vCPUs (Intel Xeon 6975P-C).", "Together these used 36 vCPU-hours.", "Its runs, timed or not, include those on the perfect crystal."]}}